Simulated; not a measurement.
{"formula": "AgAu2InTe4", "space_group": "I-42m", "property": "band gap", "method": {"name": "HSE06, without phonons or spin–orbit coupling", "program": "dft", "known_error": "In our tests HSE06 closed several narrow gaps, of up to 0.3 eV, and an optical one of 0.75 eV. A zero can also be false where the real crystal has a lower symmetry."}, "notes": ["The calculation keeps the crystal's symmetry, so it could miss a gap that needs orbitals or charges to order, or atoms to pair."], "values": {"band_gap_eV": 0.0, "band_gap_with_spin_orbit_eV": null}, "structure": {"cell": {"a": 6.234, "c": 12.863}, "sites": [["Ag", "2a", 0, 0, 0], ["Au", "4d", 0, 0.5, 0.25], ["In", "2b", 0, 0, 0.5], ["Te", "8i", 0.2438, 0.2438, 0.13]], "relaxed_in": "r²SCAN+rVV10", "starting_structure": "a calculated one from the Alexandria database"}, "ground_state": {"method": "r²SCAN+rVV10", "program": "dft", "energy_above_hull_meV_per_atom": 110, "band_gap_eV": 0.0, "band_gap_with_spin_orbit_eV": 0.0, "magnetic_order": "none"}, "notes_on_the_results": {"notes": ["HSE06 with spin–orbit coupling wasn't run, since so plain a metal would have no gap with it either."]}, "run_times": {"this_property": ["HSE06 single point with band energies (8 atoms, 75 k-points, bands at 7 k-points): 40 s on 16 vCPUs (Intel Xeon).", "HSE06 single point (8 atoms, 75 k-points): 30 s on 16 vCPUs (Intel Xeon).", "Together these used 19 vCPU-minutes."]}}